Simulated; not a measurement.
{"formula": "Fe4PdAl5", "space_group": "P4/mmm", "property": "relaxed structure and formation energy", "method": {"name": "r²SCAN", "program": "dft", "known_error": "On magnetic metals in our tests, it missed measured formation enthalpies by 0.08 eV per atom and volumes by 2% on average. Its competing phases and elements may have used any of our builds. Put on one zero, their energies agreed within 0.13 meV per atom in nine of ten, but about one magnetic run in fifty ended in another state."}, "notes": ["A learned potential took the relaxation's first steps, and DFT finished it. No distortion of lower symmetry was looked for, except any that an order of spins or orbitals brings, so the crystal may be unstable against one.", "The hull is built from a list of measured and predicted phases of these elements, in the same method. Most of those were relaxed by a learned potential and then loosely by DFT, which in a few left the potential's cell as it was.", "In our tests the cohesive energies of 22 transition metals missed by 0.4 eV per atom on average, and a compound carries its elements' errors in proportion.", "The states at the Fermi level are averaged over about 0.1 eV.", "A label such as Fe1 counts that element's sites, in the structure's order.", "The formation energy is relative to ferromagnetic bcc Fe, fcc Pd (ferromagnetic in r²SCAN, unlike the real metal; the moments lower that metal by about 10 meV per Pd atom) and fcc Al.", "Our list of phases has no other structure of this formula, so none was compared.", "r²SCAN puts the magnetic metals Cr, Fe and Co too low in energy beside many of their compounds, so one that has been made can seem unstable, most of all where that element is among its competing phases. In our tests, the formation energies of CoSb, Co₂P, Zr₂Co, HfCo₂, FeGe, FeSi and Cr₃Si lay about 0.1 to 0.2 eV per atom above measured ones, but those of Pt's alloys with Cr or Fe (CrPt₃, FePt, FePt₃ and Fe₃Pt) lay about as far below.", "r²SCAN can give a metal moments that are too large, or that the real one lacks, and can choose the wrong order."], "values": {"formation_energy_eV_per_atom": -0.339, "energy_above_hull_meV_per_atom": 42, "cohesive_energy_eV_per_atom": 4.41, "band_gap_eV": 0.0, "states_at_fermi_level_per_eV_per_atom": 0.46, "unenhanced_sommerfeld_coefficient_mJ_per_K2_per_mol_of_atoms": 1.08, "density_g_per_cm3": 6.08, "volume_Å3_per_atom": 12.69, "magnetic_order": "antiferromagnetic", "kind_of_order_is_decided_in_this_method": true, "net_moment_μB_per_formula_unit": 0.0, "dimensions_of_bonding": 3, "is_polar": false, "nearest_neighbours_Å": {"Fe–Al": 2.5, "Pd–Al": 2.65}, "neighbours": {"Fe1": "8 Al (4 at 2.50 and 4 at 2.53 Å), 5 Fe (1 at 2.79 and 4 at 2.98 Å) and 1 Pd at 2.99 Å", "Fe2": "8 Al (4 at 2.50 and 4 at 2.56 Å) and 2 Fe at 2.69 and 2.79 Å", "Pd": "8 Al at 2.65 Å, 4 Pd at 2.98 Å and 2 Fe at 2.99 Å", "Al1": "8 Fe at 2.50 Å and 2 Al at 2.80 Å", "Al2": "4 Fe at 2.53 Å, 4 Pd at 2.65 Å and 5 Al (1 at 2.73 and 4 at 2.98 Å)", "Al3": "8 Fe (4 at 2.50 and 4 at 2.56 Å) and 2 Al at 2.73 and 2.80 Å"}, "lowest_mixture_of_other_formulas": [{"formula": "Fe3Al4", "space_group": "C2/m", "share_of_atoms": 0.42, "formation_energy_eV_per_atom": -0.251, "structure_is_by_analogy": true}, {"formula": "Fe2Al", "space_group": "P-3m1", "share_of_atoms": 0.33, "formation_energy_eV_per_atom": -0.227, "structure_is_from": "Alexandria"}, {"formula": "Pd2Al3", "space_group": "P-3m1", "share_of_atoms": 0.25, "formation_energy_eV_per_atom": -0.804, "structure_is_from": "the Materials Project"}], "energy_above_that_mixture_meV_per_atom": 42}, "structure": {"cell": {"a": 2.982, "c": 14.273}, "sites": [["Fe", "2g", 0, 0, 0.2098], ["Fe", "2g", 0, 0, 0.4056], ["Pd", "1a", 0, 0, 0], ["Al", "1d", 0.5, 0.5, 0.5], ["Al", "2h", 0.5, 0.5, 0.1125], ["Al", "2h", 0.5, 0.5, 0.3038]], "relaxed_in": "r²SCAN", "before_relaxation": {"source": "a calculated one from the Alexandria database", "space_group": "P4/mmm", "cell": {"a": 2.913, "c": 14.535}, "sites": [["Fe", "2g", 0, 0, 0.207], ["Fe", "2g", 0, 0, 0.4035], ["Pd", "1a", 0, 0, 0], ["Al", "1d", 0.5, 0.5, 0.5], ["Al", "2h", 0.5, 0.5, 0.1162], ["Al", "2h", 0.5, 0.5, 0.3041]]}}, "run_times": {"relaxation_and_ground_state": ["The learned potential PET-OMat, first guess at the structure, which DFT may not use (10 atoms): 15 s on 4 vCPUs (AMD EPYC).", "r²SCAN single point (10 atoms, 72 k-points, spin-polarised): 10 s on 4 vCPUs (AMD EPYC).", "r²SCAN relaxation (10 atoms, 324 k-points, spin-polarised, 8 steps): 18 s on 16 vCPUs (AMD EPYC).", "r²SCAN single point, 21 runs (10 atoms): from 9 s (507 k-points, light settings) to 50 s (507 k-points, spin-polarised, light settings) on 4 vCPUs (AMD EPYC), summing to 7.5 min.", "r²SCAN single point, 22 runs (spin-polarised): from 10 s (20 atoms, 196 k-points, light settings) to 30 s (20 atoms, 200 k-points, light settings) on 16 vCPUs (AMD EPYC), summing to 6.0 min.", "r²SCAN single point, 5 runs (20 atoms, spin-polarised, light settings): from 12 s (200 k-points) to 16 s (196 k-points) on 16 vCPUs (AMD EPYC), summing to 68 s.", "r²SCAN relaxation, 9 runs (spin-polarised): from 9 s (10 atoms, 288 k-points, 2 steps) to 42 s (20 atoms, 243 k-points, 13 steps) on 16 vCPUs (AMD EPYC), summing to 2.7 min.", "r²SCAN single point with band energies (20 atoms, 392 k-points, bands at 103 k-points, spin-polarised): 26 s on 16 vCPUs (AMD EPYC).", "Together these used 3.3 vCPU-hours."]}}